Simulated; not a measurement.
{"formula": "Co2Ni4Cu", "space_group": "R-3m", "property": "relaxed structure and formation energy", "method": {"name": "r²SCAN", "program": "dft", "known_error": "On magnetic metals in our tests, it missed measured formation enthalpies by 0.08 eV per atom and volumes by 2% on average. Its competing phases and elements may have used any of our builds. Put on one zero, their energies agreed within 0.13 meV per atom in nine of ten, but about one magnetic run in fifty ended in another state."}, "notes": ["A learned potential took the relaxation's first steps, and DFT finished it. No distortion of lower symmetry was looked for, except any that an order of spins or orbitals brings, so the crystal may be unstable against one.", "The hull is built from a list of measured and predicted phases of these elements, in the same method. Most of those were relaxed by a learned potential and then loosely by DFT, which in a few left the potential's cell as it was.", "In our tests the cohesive energies of 22 transition metals missed by 0.4 eV per atom on average, and a compound carries its elements' errors in proportion.", "The states at the Fermi level are averaged over about 0.1 eV.", "A label such as Ni1 counts that element's sites, in the structure's order.", "The formation energy is relative to ferromagnetic fcc Co (lower in r²SCAN than its usual form), ferromagnetic fcc Ni and fcc Cu.", "Our list of phases has no other structure of this formula, so none was compared.", "r²SCAN puts the magnetic metals Cr, Fe and Co too low in energy beside many of their compounds, so one that has been made can seem unstable, most of all where that element is among its competing phases. In our tests, the formation energies of CoSb, Co₂P, Zr₂Co, HfCo₂, FeGe, FeSi and Cr₃Si lay about 0.1 to 0.2 eV per atom above measured ones, but those of Pt's alloys with Cr or Fe (CrPt₃, FePt, FePt₃ and Fe₃Pt) lay about as far below.", "r²SCAN can give a metal moments that are too large, or that the real one lacks, and can choose the wrong order."], "caution": "Some of these results are doubtful; see the notes after them.", "structure": {"cell": {"a": 2.463, "c": 42.763}, "sites": [["Co", "6c", 0, 0, 0.4289], ["Ni", "6c", 0, 0, 0.1429], ["Ni", "6c", 0, 0, 0.2846], ["Cu", "3a", 0, 0, 0]], "relaxed_in": "r²SCAN", "before_relaxation": {"source": "a calculated one from the Alexandria database", "space_group": "R-3m", "cell": {"a": 2.495, "c": 42.943}, "sites": [["Co", "6c", 0, 0, 0.429], ["Ni", "6c", 0, 0, 0.1427], ["Ni", "6c", 0, 0, 0.2845], ["Cu", "3a", 0, 0, 0]]}}, "values": {"formation_energy_eV_per_atom": 0.017, "energy_above_hull_meV_per_atom": 31, "cohesive_energy_eV_per_atom": 4.55, "band_gap_eV": 0.0, "states_at_fermi_level_per_eV_per_atom": 0.91, "unenhanced_sommerfeld_coefficient_mJ_per_K2_per_mol_of_atoms": 2.13, "density_g_per_cm3": 9.23, "volume_Å3_per_atom": 10.7, "magnetic_order": "ferromagnetic", "kind_of_order_is_decided_in_this_method": false, "net_moment_μB_per_formula_unit": 6.48, "dimensions_of_bonding": 3, "is_polar": false, "nearest_neighbours_Å": {"Co–Ni": 2.46, "Cu–Cu": 2.46, "Ni–Ni": 2.46}, "neighbours": {"Co": "6 Ni (3 at 2.46 and 3 at 2.47 Å) and 6 Co at 2.46 Å [cuboctahedron]", "Ni1": "9 Ni (6 at 2.46 and 3 at 2.48 Å) and 3 Co at 2.47 Å [cuboctahedron]", "Ni2": "3 Co at 2.46 Å, 6 Ni at 2.46 Å and 3 Cu at 2.52 Å [cuboctahedron]", "Cu": "6 Cu at 2.46 Å and 6 Ni at 2.52 Å [cuboctahedron]"}, "lowest_mixture_of_other_formulas": [{"formula": "CoNi", "space_group": "Pmma", "share_of_atoms": 0.49, "formation_energy_eV_per_atom": -0.024, "structure_is_from": "our own calculations"}, {"formula": "CoNi8", "space_group": "I4/mmm", "share_of_atoms": 0.367, "formation_energy_eV_per_atom": -0.007, "structure_is_from": "Alexandria"}, {"formula": "Cu", "share_of_atoms": 0.143}], "energy_above_that_mixture_meV_per_atom": 31}, "notes_on_the_results": {"notes": ["The relaxed crystal is itself among the listed phases, one from Alexandria.", "The magnetic order is undecided, since the lowest states are too close to rank with confidence."]}, "run_times": {"relaxation_and_ground_state": ["The learned potential PET-OMat, first guess at the structure, which DFT may not use (7 atoms): 10 s on 4 vCPUs (AMD EPYC).", "r²SCAN single point, 3 runs (spin-polarised): from 10 s (7 atoms, 169 k-points) to 4.0 min (28 atoms, 320 k-points) on 4 vCPUs, summing to 4.7 min.", "r²SCAN single point (28 atoms, 400 k-points, spin-polarised, light settings): 7 s on one H100 GPU.", "r²SCAN single point, 2 runs (7 atoms, spin-polarised): 8 s (1,568 k-points) and 14 s (1,600 k-points, light settings) on 16 vCPUs (AMD EPYC).", "r²SCAN relaxation, 2 runs (spin-polarised): 11 s (7 atoms, 512 k-points, 6 steps) and 99 s (28 atoms, 160 k-points, 5 steps) on 16 vCPUs (Intel Xeon).", "r²SCAN single point, 12 runs (7 atoms, light settings): from 8 s (625 k-points) to 30 s (625 k-points, spin-polarised) on 4 vCPUs (AMD EPYC), summing to 3.8 min.", "r²SCAN single point, 24 runs (14 atoms, spin-polarised): from 13 s (361 k-points, light settings) to 67 s (400 k-points, light settings) on 16 vCPUs (AMD EPYC), summing to 12 min.", "r²SCAN single point (14 atoms, 392 k-points, spin-polarised, light settings): 48 s on 16 vCPUs (AMD EPYC).", "r²SCAN relaxation (14 atoms, 252 k-points, spin-polarised, 7 steps): 26 s on 16 vCPUs (AMD EPYC).", "r²SCAN single point with band energies (7 atoms, 1,568 k-points, bands at 266 k-points, spin-polarised): 22 s on 16 vCPUs (AMD EPYC).", "Together these used 4.7 vCPU-hours and 7 s of an H100."]}}